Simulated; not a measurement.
{"material": "amorphous Sr₀.₆Zn₀.₄O₁ on monolayer MoSe₂", "family": "amorphous insulators on monolayer channels", "design": {"channel": "MoSe2", "host": "Sr", "guest": "Zn", "share": 0.4, "nitrogen": 0}, "what": "one periodic stack of amorphous Sr₀.₆Zn₀.₄O₁ and monolayer MoSe₂, with two interfaces", "formula": "Mo12Sr40Zn27H8O71Se24", "method": "A stack is periodic, with one perfect trigonal prismatic sheet of 12 formula units between the two faces of a film of the insulator. The film was melted and quenched alone by the learned potential PET-MAD, with every mass set to 25 u, and four hydrogens on each face, which extra anions balance (two H₂O in an oxide). Restraints kept it within 21 Å, the anions apart, and each hydrogen on an anion near its face. That potential, with D3's dispersion, laid the sheet on the film and set the stack's height. Then r²SCAN+rVV10 relaxed its atoms for up to about eight steps at Γ, and r²SCAN at one other k-point lined up the sheet and the film's middle by the potentials at their atoms. The insulator's edges are medians over 6 cells of the glass alone, which PET-MAD quenched and r²SCAN relaxed. They are from PBE0 with 1/ε∞ of exact exchange, in one snapshot of PET-MAD's zero-point and 300 K vibrations. The sheet is cut from the 2H crystal, as r²SCAN+rVV10 relaxes that. Its edges are the free sheet's in HSE06, each moved as spin–orbit coupling moves r²SCAN's. The code is our DFT code, but for the crystal, the spin–orbit shifts and the glass's ε∞, which are VASP's.", "check_against_measurements": {"summary": "This method failed its check, against 20 barriers for holes by photoemission on MoS₂ and WS₂ of one or more layers. A change of insulator was 1.31 eV off (root mean square), where 0.5 was allowed and predicting no change gives 1.28. The values were 1.0 eV off, and the worst, one each of TiO₂ and ZnO, 2.5 eV. Three changes of channel on silica were 0.95 eV off, against 0.57. Six conduction edges by internal photoemission were from 0.4 eV too low to 1.4 eV too high. These figures are from before hydrogen was tethered to the anions in the melt. The channel's gap, which the barrier for electrons subtracts, is unchecked, as are the density, the permittivity and the bonds.", "properties": {}}, "caveats": ["The barriers rest on the dipoles of the film's faces, which the potential and the assumed amount of hydrogen set, and the standard errors leave that out. The potential feels no long-range field, and nothing keeps a film unpolarised. So a stack's barriers are for the film's middle, between faces whose own can differ by 2 eV. An insulator that is grown on a sheet may meet it quite differently, and its screening of the sheet's gap isn't included.", "A stack has a gap if r²SCAN gives it over 0.3 eV at its one k-point. The others are averaged in, and the mean is unsound if they are the majority.", "By our own rule, a cell is partly crystallised if its cations' strongest Bragg peak is over half a perfect crystal's. Glassy ones have 0.15 to 0.4 of it, and some lie between.", "The hybrid's gaps of these glasses can miss those of real films by about 2 eV either way. Silica's is 9.9 eV against a measured 8.9 (Afanas'ev and Stesmans, 2000).", "The quick quench leaves defects in some films, such as molecules of water, or silicon with under four anions."], "this_stack": {"electron_barrier_ev": null, "hole_barrier_ev": null, "r2scan_gap_at_one_k_point_ev": 0.115}, "mean_of_all_stacks": {"electron_barrier_ev": null, "hole_barrier_ev": null, "percent_with_a_gap": 25.0}, "partly_crystallised": false, "strongest_bragg_peak_of_the_cations": 0.16, "closest_pair_across_without_hydrogen": {"atoms": "Se–O", "angstrom": 2.87}, "hydrogens_on_no_anion": 0, "oxygens_with_two_or_more_hydrogens": 0, "quench_ps": 15.3, "structure_from_learned_potential": {"lattice_angstrom": [[11.46, 0.0, 0.0], [-5.73, 9.924, 0.0], [0.0, 0.0, 27.826]], "sites_fractional": [["Mo", 0.1611, 0.6336, 0.0498], ["Se", 0.8273, 0.3004, 0.9904], ["Se", 0.8283, 0.3016, 0.1082], ["Mo", 0.3283, 0.9666, 0.0508], ["Se", 0.9928, 0.6338, 0.991], ["Se", 0.9944, 0.633, 0.1093], ["Mo", 0.1588, 0.135, 0.0512], ["Se", 0.8263, 0.8008, 0.991], ["Se", 0.826, 0.801, 0.1105], ["Mo", 0.3265, 0.4692, 0.051], ["Se", 0.994, 0.1336, 0.9908], ["Se", 0.9929, 0.1346, 0.1104], ["Mo", 0.4942, 0.8012, 0.0505], ["Se", 0.1613, 0.4671, 0.9903], ["Se", 0.1599, 0.4683, 0.1101], ["Mo", 0.4951, 0.3028, 0.0511], ["Se", 0.1585, 0.9655, 0.9937], ["Se", 0.1599, 0.9663, 0.1095], ["Mo", 0.6604, 0.6348, 0.0508], ["Se", 0.3271, 0.3013, 0.9922], ["Se", 0.3272, 0.3022, 0.1102], ["Mo", 0.8269, 0.9679, 0.0505], ["Se", 0.4936, 0.6339, 0.9916], ["Se", 0.4938, 0.6351, 0.1102], ["Mo", 0.6604, 0.1331, 0.0497], ["Se", 0.3285, 0.8021, 0.9907], ["Se", 0.3263, 0.7994, 0.1101], ["Mo", 0.8268, 0.4681, 0.05], ["Se", 0.493, 0.1354, 0.9918], ["Se", 0.4945, 0.134, 0.1095], ["Mo", 0.9902, 0.7981, 0.0511], ["Se", 0.6598, 0.4677, 0.9906], ["Se", 0.6628, 0.4699, 0.11], ["Mo", 0.9959, 0.301, 0.0501], ["Se", 0.66, 0.9672, 0.9902], ["Se", 0.6604, 0.9682, 0.1099], ["O", 0.5106, 0.9905, 0.5531], ["Sr", 0.2726, 0.3201, 0.8711], ["O", 0.3765, 0.3236, 0.3909], ["O", 0.8028, 0.5218, 0.7829], ["O", 0.7132, 0.0157, 0.8182], ["O", 0.0764, 0.249, 0.4543], ["O", 0.7268, 0.8476, 0.3004], ["Zn", 0.0209, 0.6492, 0.3546], ["O", 0.1143, 0.7862, 0.8829], ["Sr", 0.4337, 0.2942, 0.6589], ["Zn", 0.1672, 0.3432, 0.6508], ["Sr", 0.0098, 0.4709, 0.7658], ["O", 0.9506, 0.3773, 0.2284], ["Zn", 0.5296, 0.9349, 0.4911], ["O", 0.8688, 0.85, 0.4304], ["Sr", 0.7237, 0.9378, 0.391], ["O", 0.0403, 0.1218, 0.3417], ["Zn", 0.3953, 0.0913, 0.7445], ["O", 0.2612, 0.5331, 0.2671], ["O", 0.6545, 0.5195, 0.4631], ["O", 0.3483, 0.7772, 0.7006], ["Sr", 0.5683, 0.6713, 0.4756], ["O", 0.1008, 0.1549, 0.6636], ["Zn", 0.0601, 0.8, 0.239], ["O", 0.0616, 0.7162, 0.73], ["O", 0.1682, 0.4566, 0.699], ["O", 0.6542, 0.7999, 0.664], ["Zn", 0.3794, 0.6127, 0.8026], ["Sr", 0.636, 0.456, 0.5427], ["Sr", 0.9295, 0.067, 0.2653], ["Sr", 0.523, 0.3909, 0.7862], ["O", 0.3308, 0.5041, 0.5047], ["O", 0.3411, 0.4348, 0.7989], ["Sr", 0.2841, 0.0548, 0.5641], ["Sr", 0.6862, 0.217, 0.2119], ["O", 0.901, 0.2136, 0.7475], ["O", 0.2497, 0.9063, 0.2268], ["O", 0.6091, 0.6503, 0.5627], ["O", 0.5014, 0.2806, 0.2058], ["Zn", 0.3597, 0.1658, 0.3684], ["Zn", 0.7506, 0.4705, 0.7169], ["O", 0.1795, 0.8176, 0.6054], ["O", 0.8613, 0.5269, 0.3834], ["O", 0.0626, 0.1581, 0.8283], ["Sr", 0.1029, 0.3393, 0.5378], ["O", 0.91, 0.3939, 0.8516], ["Sr", 0.0397, 0.935, 0.3717], ["O", 0.3437, 0.063, 0.6763], ["Sr", 0.8245, 0.3433, 0.4445], ["Sr", 0.9065, 0.674, 0.463], ["Sr", 0.6441, 0.8794, 0.5828], ["O", 0.0861, 0.3986, 0.3557], ["Zn", 0.5415, 0.3461, 0.2749], ["O", 0.9061, 0.6587, 0.2089], ["Sr", 0.9293, 0.0171, 0.4956], ["Zn", 0.9097, 0.7175, 0.7636], ["Zn", 0.6812, 0.718, 0.7236], ["Zn", 0.9313, 0.4865, 0.5416], ["Sr", 0.1077, 0.607, 0.6564], ["Zn", 0.7465, 0.2247, 0.7184], ["Sr", 0.331, 0.9234, 0.3122], ["Zn", 0.002, 0.2178, 0.3906], ["O", 0.7348, 0.4041, 0.2691], ["O", 0.755, 0.1264, 0.2702], ["O", 0.3887, 0.7095, 0.5963], ["Sr", 0.26, 0.1281, 0.2157], ["O", 0.8783, 0.106, 0.5831], ["Zn", 0.4462, 0.1761, 0.8926], ["Sr", 0.1603, 0.2693, 0.7516], ["Zn", 0.4101, 0.5633, 0.5703], ["O", 0.3642, 0.8259, 0.4578], ["O", 0.0093, 0.9384, 0.2198], ["Sr", 0.4816, 0.6763, 0.3018], ["Sr", 0.6754, 0.1996, 0.8376], ["O", 0.5052, 0.0549, 0.8926], ["O", 0.7518, 0.3148, 0.5266], ["Zn", 0.8967, 0.1244, 0.808], ["Sr", 0.5492, 0.931, 0.7482], ["Zn", 0.4024, 0.7846, 0.3947], ["Sr", 0.3434, 0.8333, 0.8649], ["O", 0.9627, 0.8924, 0.6021], ["O", 0.1508, 0.2467, 0.237], ["O", 0.5409, 0.5048, 0.2969], ["O", 0.385, 0.1741, 0.2989], ["O", 0.2096, 0.6987, 0.3611], ["Sr", 0.8515, 0.3187, 0.3216], ["Zn", 0.562, 0.1728, 0.5325], ["Sr", 0.1071, 0.9202, 0.6774], ["Zn", 0.0337, 0.0863, 0.5975], ["Sr", 0.7009, 0.8137, 0.8415], ["Zn", 0.2882, 0.9559, 0.4577], ["O", 0.5972, 0.2164, 0.7559], ["Zn", 0.6332, 0.9559, 0.2907], ["O", 0.2297, 0.6416, 0.8038], ["Sr", 0.2556, 0.3291, 0.3166], ["Zn", 0.1804, 0.5584, 0.3193], ["O", 0.0275, 0.4516, 0.5901], ["Sr", 0.1318, 0.9794, 0.821], ["O", 0.1293, 0.8573, 0.5017], ["O", 0.8146, 0.1763, 0.3921], ["Zn", 0.2411, 0.7702, 0.755], ["Sr", 0.4147, 0.6217, 0.6779], ["O", 0.1505, 0.151, 0.5415], ["O", 0.3327, 0.4167, 0.617], ["Sr", 0.7922, 0.255, 0.6107], ["O", 0.5164, 0.9076, 0.3468], ["Sr", 0.7681, 0.6869, 0.629], ["O", 0.2495, 0.1045, 0.893], ["O", 0.0242, 0.7765, 0.3089], ["O", 0.0365, 0.5186, 0.4829], ["O", 0.8937, 0.7892, 0.8253], ["O", 0.8748, 0.6169, 0.5551], ["Sr", 0.4263, 0.9358, 0.6374], ["Sr", 0.599, 0.5007, 0.3822], ["Sr", 0.2388, 0.7118, 0.5355], ["O", 0.6807, 0.9187, 0.4825], ["O", 0.2674, 0.9891, 0.3903], ["O", 0.8756, 0.8219, 0.7153], ["Sr", 0.884, 0.5981, 0.8643], ["O", 0.5132, 0.247, 0.5883], ["O", 0.3498, 0.9414, 0.7887], ["Zn", 0.1205, 0.3909, 0.2296], ["Zn", 0.9039, 0.5066, 0.2259], ["O", 0.6199, 0.5204, 0.6981], ["Sr", 0.852, 0.0239, 0.6841], ["Sr", 0.3094, 0.2777, 0.4731], ["Zn", 0.0307, 0.7952, 0.5649], ["O", 0.3012, 0.1788, 0.7671], ["O", 0.4586, 0.6472, 0.3935], ["O", 0.8483, 0.4051, 0.6848], ["Sr", 0.7787, 0.666, 0.276], ["O", 0.4127, 0.1335, 0.4875], ["O", 0.4712, 0.8627, 0.2477], ["O", 0.6687, 0.0746, 0.6725], ["O", 0.4667, 0.699, 0.872], ["O", 0.56, 0.7227, 0.7698], ["Sr", 0.2061, 0.5107, 0.4313], ["O", 0.5168, 0.3491, 0.8694], ["H", 0.5367, 0.3572, 0.1846], ["H", 0.9631, 0.897, 0.1903], ["H", 0.485, 0.8442, 0.2152], ["H", 0.2984, 0.8629, 0.2169], ["H", 0.1089, 0.8208, 0.9137], ["H", 0.4391, 0.6464, 0.901], ["H", 0.2054, 0.0517, 0.921], ["H", 0.9694, 0.3847, 0.8736]]}, "structure_after_r2scan": {"lattice_angstrom": [[11.46, 0.0, 0.0], [-5.73, 9.924, 0.0], [0.0, 0.0, 27.826]], "sites_fractional": [["Mo", 0.2233, 0.6318, 0.0483], ["Se", 0.8913, 0.2986, 0.9892], ["Se", 0.8914, 0.2983, 0.1081], ["Mo", 0.3931, 0.9661, 0.0488], ["Se", 0.0565, 0.6313, 0.9887], ["Se", 0.0582, 0.6323, 0.1089], ["Mo", 0.2231, 0.1324, 0.0488], ["Se", 0.891, 0.7981, 0.9886], ["Se", 0.8901, 0.7979, 0.108], ["Mo", 0.3911, 0.4662, 0.0481], ["Se", 0.0573, 0.1323, 0.9888], ["Se", 0.0563, 0.131, 0.1087], ["Mo", 0.5576, 0.798, 0.0482], ["Se", 0.2237, 0.4651, 0.9886], ["Se", 0.2248, 0.4662, 0.1085], ["Mo", 0.5582, 0.2973, 0.0484], ["Se", 0.2262, 0.9663, 0.9903], ["Se", 0.2242, 0.965, 0.1082], ["Mo", 0.7239, 0.6313, 0.0484], ["Se", 0.3911, 0.2977, 0.9893], ["Se", 0.3905, 0.2997, 0.1074], ["Mo", 0.8909, 0.9651, 0.0482], ["Se", 0.5579, 0.6317, 0.9882], ["Se", 0.5576, 0.6318, 0.1081], ["Mo", 0.7237, 0.1308, 0.0486], ["Se", 0.3909, 0.7991, 0.9887], ["Se", 0.3909, 0.7977, 0.1082], ["Mo", 0.8917, 0.4661, 0.049], ["Se", 0.5583, 0.1313, 0.9882], ["Se", 0.5575, 0.131, 0.1082], ["Mo", 0.0567, 0.7973, 0.0488], ["Se", 0.7249, 0.4646, 0.9885], ["Se", 0.7244, 0.4654, 0.1084], ["Mo", 0.0585, 0.2984, 0.049], ["Se", 0.7239, 0.9649, 0.9883], ["Se", 0.724, 0.9639, 0.1083], ["O", 0.4883, 0.9887, 0.5538], ["Sr", 0.1937, 0.3244, 0.8723], ["O", 0.3802, 0.3217, 0.3923], ["O", 0.796, 0.525, 0.7851], ["O", 0.6601, 0.9991, 0.824], ["O", 0.0554, 0.2571, 0.4558], ["O", 0.7376, 0.8564, 0.303], ["Zn", 0.0144, 0.6384, 0.3541], ["O", 0.1266, 0.8334, 0.8856], ["Sr", 0.404, 0.3027, 0.653], ["Zn", 0.1034, 0.3472, 0.6452], ["Sr", 0.9838, 0.466, 0.7657], ["O", 0.9678, 0.3928, 0.2297], ["Zn", 0.5144, 0.9362, 0.4916], ["O", 0.8647, 0.8497, 0.4321], ["Sr", 0.7142, 0.9289, 0.3936], ["O", 0.0712, 0.1288, 0.3419], ["Zn", 0.3746, 0.1084, 0.7419], ["O", 0.2776, 0.5399, 0.2687], ["O", 0.6624, 0.5313, 0.4607], ["O", 0.3183, 0.7722, 0.7034], ["Sr", 0.5601, 0.6642, 0.4721], ["O", 0.0605, 0.159, 0.6636], ["Zn", 0.062, 0.7971, 0.238], ["O", 0.041, 0.7313, 0.7306], ["O", 0.1255, 0.4554, 0.7002], ["O", 0.6149, 0.7906, 0.6663], ["Zn", 0.3294, 0.6187, 0.8067], ["Sr", 0.6326, 0.4566, 0.5399], ["Sr", 0.9426, 0.076, 0.2684], ["Sr", 0.4569, 0.4152, 0.7858], ["O", 0.3313, 0.4956, 0.5018], ["O", 0.2574, 0.4328, 0.7986], ["Sr", 0.2638, 0.0525, 0.5641], ["Sr", 0.715, 0.2364, 0.2106], ["O", 0.8506, 0.2062, 0.7519], ["O", 0.2519, 0.9038, 0.2278], ["O", 0.5947, 0.6405, 0.5639], ["O", 0.5154, 0.2779, 0.2063], ["Zn", 0.3368, 0.1548, 0.3695], ["Zn", 0.6987, 0.4475, 0.7249], ["O", 0.1592, 0.8167, 0.6082], ["O", 0.8707, 0.5051, 0.3886], ["O", 0.0136, 0.1454, 0.8266], ["Sr", 0.1122, 0.3502, 0.54], ["O", 0.8797, 0.3824, 0.8552], ["Sr", 0.0173, 0.9167, 0.368], ["O", 0.3188, 0.0731, 0.6737], ["Sr", 0.8565, 0.322, 0.4503], ["Sr", 0.906, 0.6693, 0.4646], ["Sr", 0.6156, 0.8649, 0.5821], ["O", 0.0945, 0.3991, 0.3548], ["Zn", 0.5495, 0.3459, 0.2758], ["O", 0.9113, 0.6613, 0.2032], ["Sr", 0.9107, 0.0118, 0.4971], ["Zn", 0.8796, 0.7163, 0.7638], ["Zn", 0.6412, 0.7069, 0.7243], ["Zn", 0.9211, 0.4731, 0.5473], ["Sr", 0.0538, 0.5982, 0.6575], ["Zn", 0.7115, 0.226, 0.7154], ["Sr", 0.335, 0.9271, 0.3127], ["Zn", 0.0139, 0.2144, 0.3882], ["O", 0.746, 0.4121, 0.2705], ["O", 0.766, 0.1317, 0.2679], ["O", 0.3703, 0.7043, 0.5945], ["Sr", 0.2702, 0.1309, 0.2182], ["O", 0.8364, 0.0794, 0.5871], ["Zn", 0.422, 0.2412, 0.8885], ["Sr", 0.1076, 0.2571, 0.747], ["Zn", 0.3975, 0.5583, 0.5695], ["O", 0.3471, 0.8263, 0.4582], ["O", 0.0179, 0.9427, 0.2217], ["Sr", 0.4917, 0.6822, 0.3084], ["Sr", 0.6454, 0.2113, 0.8287], ["O", 0.4746, 0.116, 0.8902], ["O", 0.7391, 0.307, 0.5245], ["Zn", 0.8441, 0.1081, 0.8102], ["Sr", 0.5264, 0.9137, 0.7463], ["Zn", 0.3955, 0.7946, 0.3956], ["Sr", 0.3513, 0.874, 0.8646], ["O", 0.9369, 0.8853, 0.6053], ["O", 0.1626, 0.2532, 0.2362], ["O", 0.5508, 0.5049, 0.3012], ["O", 0.3889, 0.1765, 0.2998], ["O", 0.2066, 0.7022, 0.3592], ["Sr", 0.8592, 0.3204, 0.3239], ["Zn", 0.5422, 0.171, 0.5293], ["Sr", 0.0823, 0.9284, 0.6792], ["Zn", 0.0054, 0.0817, 0.5986], ["Sr", 0.6683, 0.7958, 0.8426], ["Zn", 0.2667, 0.9503, 0.4572], ["O", 0.572, 0.2535, 0.7509], ["Zn", 0.6407, 0.965, 0.2919], ["O", 0.1873, 0.6641, 0.8122], ["Sr", 0.2757, 0.3428, 0.317], ["Zn", 0.1868, 0.5618, 0.3191], ["O", 0.9984, 0.4129, 0.5987], ["Sr", 0.1061, 0.9946, 0.822], ["O", 0.1139, 0.8558, 0.5048], ["O", 0.8227, 0.1646, 0.3873], ["Zn", 0.2179, 0.7847, 0.7567], ["Sr", 0.3696, 0.6092, 0.6756], ["O", 0.1241, 0.143, 0.5424], ["O", 0.2839, 0.4113, 0.6148], ["Sr", 0.7535, 0.2346, 0.6088], ["O", 0.5189, 0.9137, 0.3476], ["Sr", 0.7426, 0.6776, 0.6331], ["O", 0.2148, 0.1308, 0.8958], ["O", 0.0021, 0.7525, 0.3063], ["O", 0.0429, 0.5188, 0.4927], ["O", 0.8761, 0.7905, 0.8278], ["O", 0.867, 0.6045, 0.5624], ["Sr", 0.3961, 0.9307, 0.6395], ["Sr", 0.6192, 0.4586, 0.3829], ["Sr", 0.228, 0.7245, 0.5369], ["O", 0.6618, 0.9131, 0.4825], ["O", 0.2453, 0.976, 0.3885], ["O", 0.838, 0.817, 0.7169], ["Sr", 0.9268, 0.6236, 0.8583], ["O", 0.4924, 0.2508, 0.5839], ["O", 0.3549, 0.9616, 0.7848], ["Zn", 0.1357, 0.4, 0.2311], ["Zn", 0.9169, 0.5199, 0.2299], ["O", 0.5779, 0.514, 0.7014], ["Sr", 0.8151, 0.0149, 0.6812], ["Sr", 0.2887, 0.2695, 0.4712], ["Zn", 0.0087, 0.7923, 0.5682], ["O", 0.2673, 0.1839, 0.7662], ["O", 0.4425, 0.6532, 0.395], ["O", 0.8117, 0.4074, 0.6837], ["Sr", 0.7732, 0.67, 0.2703], ["O", 0.3896, 0.1271, 0.4859], ["O", 0.4759, 0.8623, 0.2506], ["O", 0.6327, 0.0683, 0.6747], ["O", 0.4288, 0.6986, 0.8742], ["O", 0.5181, 0.696, 0.7742], ["Sr", 0.2068, 0.5205, 0.4322], ["O", 0.4403, 0.4033, 0.8727], ["H", 0.5485, 0.355, 0.1854], ["H", 0.9727, 0.9049, 0.1917], ["H", 0.488, 0.8423, 0.218], ["H", 0.3049, 0.8617, 0.2204], ["H", 0.095, 0.8599, 0.9133], ["H", 0.4222, 0.6217, 0.891], ["H", 0.2098, 0.0546, 0.9123], ["H", 0.9118, 0.3498, 0.881]]}, "definitions": "The barrier for holes is the channel's valence edge less the insulator's, and that for electrons is the insulator's conduction edge less the channel's. By our own rule, the glass's valence edge passes over one filled level for every 20 anions, which in oxides usually puts it 0.2 to 0.7 eV under the highest, and with nitrogen can put it further. Its conduction edge passes over up to as many empty levels that are spread over fewer than ten atoms.", "notes_on_the_results": {"why_null": "Most of this design's stacks have no gap, so charge can cross their interfaces and pin the line-up. The mean barriers are left null, as are those of each stack with no gap."}, "run_times": ["r²SCAN and HSE06 on the channel in our DFT code, 2 runs (3 to 12 atoms): 10 to 58 s each on 16 vCPUs (AMD EPYC).", "melt, quench and vibrations of the glass with PET-MAD, 6 runs (114 atoms): 1,550 to 1,658 s each on 4 vCPUs (AMD EPYC).", "r²SCAN relaxation of the glass in our DFT code, 6 runs (114 atoms): 339 to 932 s each on 16 vCPUs (AMD EPYC).", "levels of the glass in our DFT code, once with HSE06 and twice with dielectric-dependent PBE0, 6 runs (114 atoms): 404 to 827 s each on 16 vCPUs (AMD EPYC, Intel Xeon).", "melt and quench of the film with PET-MAD, 16 runs (146 atoms): 1,194 to 2,770 s each on 4 vCPUs (AMD EPYC, Intel Xeon).", "relaxation of the sheet on the film with PET-MAD and D3, 16 runs (182 atoms): 185 to 622 s each on 4 vCPUs (AMD EPYC, Intel Xeon).", "r²SCAN+rVV10 relaxation of the stack in our DFT code, 16 runs (182 atoms): 108 to 421 s each on 16 vCPUs (AMD EPYC, Intel Xeon)."]}